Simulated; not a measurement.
{"formula": "HfNiAs", "space_group": "Pnma", "property": "orbital make-up of the electronic states", "method": {"name": "r²SCAN, with Löwdin's projections of the states", "program": "our DFT code", "known_error": "In our tests on 61 crystals, our DFT code and VASP agreed within 0.05 eV on a centre and 1 point on a share nine times in ten, but another choice of orbitals often changes a share by 10 to 60% of itself, and typically moves a centre by 0.1 eV, or by 0.3 for an early metal's d and 0.7 for a metal's p."}, "notes": ["Our DFT code projects the states on free atoms' orbitals, made orthogonal by Löwdin's method, and our own script averages over energy, so counts and shares are approximate.", "A shell's centre is the mean energy of the middle 80% of its filled states, over all its element's atoms, and its marks are the means around their 10% and 90% points. Its count includes its share of the bonds, so a formally empty shell has one too.", "Energies are from the Fermi level, and states are counted down to −12 eV, or −17 for Hf 5d, As 4s and As 4p. A shell may have gaps between its marks, so its centre is a mean and needn't be a level. Weight in a distant band can pull a mark far out, and the centre too.", "Densities of states are of both spins, and are converged to about 5%, except beside narrow peaks and in dips. Those at the Fermi level are averaged over about 0.1 eV, so beside a steep edge they take in its tail.", "The rest of the states lies in shells that aren't named, such as most elements' outer s, or in no orbital, as between the atoms. Most metals' empty p shells aren't projected on, so their neighbours' counts and shares take in part of that weight.", "These states are calculated without spin–orbit coupling, which would split Hf 5d."], "values": {"filled_shells": {"Hf 5d": {"electrons_per_atom": 3.3, "centre_eV": -3.16, "lower_mark_eV": -8.7, "upper_mark_eV": -0.4}, "Ni 3d": {"electrons_per_atom": 8.9, "centre_eV": -2.45, "lower_mark_eV": -4.2, "upper_mark_eV": -1.1}, "As 4s": {"electrons_per_atom": 1.5, "centre_eV": -12.94, "lower_mark_eV": -13.7, "upper_mark_eV": -9.9}, "As 4p": {"electrons_per_atom": 3.8, "centre_eV": -5.23, "lower_mark_eV": -7.2, "upper_mark_eV": -2.4}}, "states_at_the_fermi_level_per_eV_per_atom": 0.44, "mean_states_per_eV_per_atom_in_ranges_from_the_fermi_level": {"−1.5 to 0 eV": 0.6, "−0.3 to 0 eV": 0.58, "0 to 0.3 eV": 0.38, "0 to 1.5 eV": 0.38}, "shares_at_the_fermi_level_percent": {"Hf 5d": 53, "Ni 3d": 33, "As 4p": 7, "As 4s": 1, "the rest": 7}, "states_at_the_fermi_level_per_eV_per_atom_of_its_element": {"Hf 5d": 0.69, "Ni 3d": 0.43, "As 4s": 0.009, "As 4p": 0.094}}, "structure": {"cell": {"a": 6.418, "b": 3.838, "c": 7.278}, "sites": [["Hf", "4c", 0.0139, 0.25, 0.1855], ["Ni", "4c", 0.1656, 0.25, 0.5752], ["As", "4c", 0.2828, 0.25, 0.8928]], "relaxed_in": "r²SCAN", "starting_structure": "a calculated one from the Materials Project"}, "ground_state": {"method": "r²SCAN", "program": "our DFT code", "energy_above_hull_meV_per_atom": 23, "magnetic_order": "none"}, "notes_on_the_results": {"notes": ["Within 1.5 eV of the Fermi level the density of states, per eV and atom and averaged over about 0.1 eV, is highest (0.99) at −1.20 eV. It stays above half of that from −1.53 to −0.93 eV, which reaches beyond those 1.5 eV. Within 1.5 eV of the Fermi level it is lowest (0.24) at +0.90 eV.", "The remaining notes are on the crystal's structure and ground state.", "The crystal lies 23 meV per atom above another structure of this formula, one from Alexandria in space group P6_3/mmc."]}, "run_times": {"this_property": ["Our DFT code, r²SCAN single point with density of states (12 atoms, 270 k-points, 1,530-point k-mesh for the density of states): 36 s on 16 vCPUs (AMD EPYC)."]}}